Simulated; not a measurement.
{"formula": "Nb4W3Mo", "space_group": "Pmmm", "property": "electric field gradients and quadrupole couplings", "method": {"name": "r²SCAN", "program": "dft", "known_error": "In our tests on 74 crystals, 83 quadrupole couplings of various elements lay typically 10% from the measured ones, and within 25% four times in five, though small ones can be far off."}, "notes": ["Spin–orbit coupling is left out, which can move the gradients at and beside W. In our tests it moved some heavy elements' by next to nothing, and Bi's in Bi₂Se₃ by over half."], "caution": "Some of these results are doubtful; see the notes after them.", "values": {"sites": null}, "structure": {"cell": {"a": 3.227, "b": 4.56, "c": 9.117}, "sites": [["Nb", "1a", 0, 0, 0], ["Nb", "1c", 0, 0, 0.5], ["Nb", "2r", 0, 0.5, 0.2511], ["W", "1f", 0.5, 0.5, 0], ["W", "2s", 0.5, 0, 0.2495], ["Mo", "1h", 0.5, 0.5, 0.5]], "relaxed_in": "r²SCAN", "starting_structure": "a calculated one from the Alexandria database"}, "ground_state": {"method": "r²SCAN", "program": "dft", "energy_above_hull_meV_per_atom": 22, "magnetic_order": "none"}, "notes_on_the_results": {"notes": ["The gradients are for atoms at rest. Vzz is the tensor's principal value of largest size, in 10²¹ V/m², and η its asymmetry. C_Q is the size of eQVzz/h, for ⁹³Nb, which has spin 9/2 and Q = −320 mb (Stone, IAEA, INDC(NDS)-0833, 2021). A site's number counts its element's sites in the structure's order. None is given as a value, since a gradient at Nb didn't settle.", "The gradient at Nb1 didn't settle, since its Vzz of about −0.24 changes by 0.15 on a coarser mesh of k-points.", "At Nb2, Vzz = −1.51 along c and η = 0.91, so ⁹³Nb has C_Q = 11.7 MHz and its highest NQR line at 1.81 MHz. A coarser mesh of k-points changes it by 15%.", "At Nb3, Vzz = +0.79 along c and η = 0.82, so ⁹³Nb has C_Q = 6.09 MHz and its highest NQR line at 0.957 MHz. A coarser mesh of k-points changes it by 21%.", "By Löwdin's projections, Nb2's d orbitals hold 4.32 electrons, and dxy + dx²−y² − (dxz + dyz)/2 − dz² is −0.04, with z along the axis of Vzz; Nb3's d orbitals hold 4.34 electrons, and dxy + dx²−y² − (dxz + dyz)/2 − dz² is +0.02, with z along the axis of Vzz. These counts move charge from anions to cations, so they compare only between sites with like neighbours, and to about 0.03 electron. A positive imbalance makes Vzz more positive, but uneven p orbitals, which aren't counted, often outweigh it.", "Vzz at other sites: W1 −0.94, W2 −0.28, Mo +0.70. Vzz at W is unsure, since it changes much with the k-points.", "At another element's site that isn't called unsure, a coarser mesh of k-points may change the gradient by up to a quarter, or by 0.04 × 10²¹ V/m² where it is small."]}, "run_times": {"this_property": ["r²SCAN single point with electric field gradients, 2 runs (8 atoms): 12 s (1,400 k-points) and 18 s (2,940 k-points) on 16 vCPUs (AMD EPYC).", "r²SCAN single point (8 atoms, 640 k-points): 29 s on 4 vCPUs (AMD EPYC).", "Together these used 9.9 vCPU-minutes."]}}